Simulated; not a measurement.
{"formula": "CsHS2O7", "space_group": "P-1", "property": "dielectric response", "method": {"name": "r²SCAN perturbation theory, at 0 K", "program": "dft"}, "notes": ["Any group that turns in the real crystal, and would add to the static permittivity, is held here in one orientation.", "The indices and the reflectance, at normal incidence, hold well below the gap and above the vibrations, and the polarisability is by Clausius and Mossotti's relation. A single permittivity is a mean over directions, and the single index and the reflectance follow from the mean electronic permittivity. The principal indices are listed lowest first, and the birefringence is their spread.", "Tensors have x along a and y in the plane of a and b, and a Born tensor is that of the atom at its site's listed position, with a row for each direction of the field. An element's sites are numbered in the structure's order.", "The listed frequencies are harmonic, at Γ and transverse, with each degenerate set given once. Stability away from Γ wasn't calculated.", "The remaining notes are on the crystal's structure and ground state.", "The gap in r²SCAN is typically 20 to 30% too narrow, by our tests."], "caution": "Some of these results are doubtful; see the notes after them.", "structure": {"cell": {"a": 5.422, "b": 7.992, "c": 8.808, "alpha": 93.66, "beta": 103.41, "gamma": 106.1}, "sites": [["Cs", "2i", 0.202, 0.3117, 0.1364], ["H", "2i", 0.1856, 0.8902, 0.3453], ["S", "2i", 0.1506, 0.3056, 0.6175], ["S", "2i", 0.482, 0.1383, 0.8208], ["O", "2i", 0.1001, 0.8534, 0.4339], ["O", "2i", 0.157, 0.4047, 0.7606], ["O", "2i", 0.1847, 0.3893, 0.4831], ["O", "2i", 0.2399, 0.0318, 0.849], ["O", "2i", 0.3524, 0.9589, 0.2282], ["O", "2i", 0.3731, 0.7085, 0.0641], ["O", "2i", 0.3903, 0.2202, 0.6521]], "relaxed_in": "r²SCAN", "starting_structure": "a calculated one from the Materials Project"}, "values": {"static_permittivity": 5.24, "electronic_permittivity": 2.22, "ionic_permittivity": 3.03, "refractive_index": 1.49, "principal_refractive_indices": [1.46, 1.503, 1.504], "birefringence": 0.044, "reflectance_below_the_gap": 0.039, "electronic_polarisability_Å3_per_formula_unit": 12.2, "static_permittivity_tensor": [[6.71, -0.45, 0.48], [-0.45, 4.49, -0.51], [0.48, -0.51, 4.53]], "electronic_permittivity_tensor": [[2.26, -0.01, 0], [-0.01, 2.17, -0.06], [0, -0.06, 2.22]], "born_charges_e": [{"site": "Cs", "mean": 1.36, "tensor": [[1.32, 0.03, -0.07], [0.06, 1.4, -0.04], [-0.09, 0.03, 1.37]]}, {"site": "H", "mean": 0.84, "tensor": [[1.3, 0.52, -0.91], [0.3, 0.49, -0.32], [-0.44, -0.25, 0.74]]}, {"site": "S1", "mean": 3.28, "tensor": [[3.52, 0.17, 0.16], [-0.34, 3.15, -0.02], [0.56, -0.53, 3.16]]}, {"site": "S2", "mean": 3.28, "tensor": [[3.57, -0.54, 0.53], [0.04, 3.0, -0.26], [-0.13, -0.01, 3.27]]}, {"site": "O1", "mean": -1.22, "tensor": [[-1.57, -0.93, 0.27], [-0.53, -1.23, 0.03], [0.04, 0, -0.87]]}, {"site": "O2", "mean": -1.11, "tensor": [[-0.99, 0.09, 0.25], [0.19, -1.0, -0.39], [0.12, -0.16, -1.34]]}, {"site": "O3", "mean": -1.12, "tensor": [[-0.82, -0.03, 0.08], [-0.03, -1.01, 0.49], [0.11, 0.52, -1.54]]}, {"site": "O4", "mean": -1.18, "tensor": [[-1.41, -0.32, 0.02], [-0.53, -1.23, 0.16], [0.27, 0.19, -0.9]]}, {"site": "O5", "mean": -1.4, "tensor": [[-2.11, 0.4, 0.6], [0.31, -1.07, 0.04], [0.38, 0.01, -1.01]]}, {"site": "O6", "mean": -1.2, "tensor": [[-1.04, -0.12, -0.21], [-0.11, -1.26, -0.28], [-0.11, -0.5, -1.31]]}, {"site": "O7", "mean": -1.53, "tensor": [[-1.77, 0.73, -0.72], [0.64, -1.24, 0.61], [-0.71, 0.7, -1.57]]}], "infrared_active_frequencies_cm-1": [44, 50, 71, 83, 93, 103, 113, 158, 174, 297, 307, 332, 427, 484, 526, 533, 537, 572, 634, 682, 759, 868, 940, 1069, 1181, 1245, 1269, 1310, 1407, 2797], "permittivity_that_each_adds": [0.33, 0.44, 0.41, 0.37, 0.02, 0.17, 0.02, 0.09, 0.31, 0.01, 0.08, 0.03, 0.02, 0.02, 0.04, 0.17, 0.02, 0.05, 0.0, 0.05, 0.12, 0.02, 0.03, 0.01, 0.03, 0.04, 0.01, 0.03, 0.03, 0.04], "other_optical_frequencies_cm-1": [32, 44, 45, 58, 60, 78, 87, 102, 109, 110, 164, 178, 297, 317, 330, 427, 486, 523, 535, 557, 581, 636, 699, 761, 866, 943, 1068, 1191, 1251, 1277, 1307, 1414, 2804], "highest_polar_longitudinal_frequency_cm-1": 2875}, "ground_state": {"method": "r²SCAN", "program": "dft", "energy_above_hull_meV_per_atom": 0, "magnetic_order": "none"}, "notes_on_the_results": {"notes": ["Of the 3.03 that the ions add to the mean permittivity, 0.44 comes from the vibration at 50 cm⁻¹ (kinetic energy 44% Cs, 42% O and 13% S), 0.41 from that at 71 cm⁻¹ (48% Cs, 37% O and 15% S) and 0.37 from that at 83 cm⁻¹ (46% O, 38% Cs and 16% S). The lowest vibration that adds 0.1 or more is at 44 cm⁻¹ (59% O, 23% Cs and 18% S), and adds 0.33. The polar vibrations' mean frequency, weighted by what each adds and taken over inverse squares, is 76 cm⁻¹.", "The lowest optical vibration's kinetic energy is 51% Cs, 31% O and 18% S, and the highest one's 92% H.", "A proton lies in a short hydrogen bond, which harmonic vibrations describe poorly.", "The structure's symmetry forbids piezoelectricity."], "on_the_method": {"known_error": "In our tests against measurements, in r²SCAN, electronic permittivities of main-group and closed-shell compounds were typically 4% too high (65 crystals), and static ones under 20 were 4% off (85, mostly measured at room temperature), but no tested crystal was molecular or hydrogen-bonded."}}, "run_times": {"this_property": ["r²SCAN DFPT Γ-point phonons, permittivity and Born charges with their ground state (22 atoms, 32 k-points, further k-points of its own for the field's response): 43 s on 16 vCPUs (AMD EPYC)."]}}